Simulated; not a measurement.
{"property": "capture of carriers at a defect's level", "host": "wurtzite AlN", "formula": "AlN", "space_group": "P6_3mc", "defect": "Zn on a site of Al next to a vacancy of N", "symbol": "Zn_Al–v_N", "level": "(-1/-2)", "series": ["Capture at the levels of Zn_Al–v_N in wurtzite AlN", "Capture at the (-1/-2) level of Zn_Al in wurtzite AlN, alone and with a neighbouring defect", "Capture at the (-1/-2) level of v_N in wurtzite AlN, alone and with a neighbouring defect"], "method": "Every value is calculated by DFT, and not measured, in our plane-wave PAW DFT code. Each is under its method's name: the screened hybrid HSE06; DD-r²SCAN, which is r²SCAN with a share of 1/ε∞ = 0.236 of unscreened exact exchange; the middle-range hybrid HISS; or plain r²SCAN, whose gap is too narrow. The cell has 160 sites, on r²SCAN's lattice, with one mean-value k-point and smooth cutoffs centred on 480 eV (HSE06 and HISS) and 510 eV (DD-r²SCAN and r²SCAN). Each charge's start came from a search of many sites, shapes and spins in r²SCAN and HSE06, on an earlier build. HSE06 relaxed those starts. To find two states that a downhill path joins, one charge's structure is then given the other charge and relaxed. Each method relaxed both states at those spins, and followed each along the line through the minima, with closed shells kept unpolarised. Lower electronic states were searched for at both minima's structures, and not at the other points. The points take a looser SCF tolerance than the default, which moved a test's energy by under 0.2 meV. Where the carrier leaves its orbital on the defect, the difference of the two curves is extended as a straight line. Levels have Kumagai and Oba's correction (Phys. Rev. B 89, 195205), and count from that method's own band edges. The ions beyond the cell are added, as a second vibration that a point charge displaces, to the relaxation energies, Huang–Rhys factors, light, barriers and cross-sections. Cross-sections follow Alkauskas, Yan and Van de Walle (Phys. Rev. B 90, 075202), on each method's anharmonic curves. All take HSE06's electron–phonon coupling with the bands within 26 meV of the edge, uncorrected for the cell's charge, and a point charge's Sommerfeld factor at HSE06's harmonic mean mass. That analysis is by our own code. There is no spin–orbit coupling, dispersion term, vibrational entropy or narrowing of the gap by vibrations.", "lab_check": {"result": "This kind missed most of the marks that were set before it was compared with measurements. Only its levels passed. The figures are HSE06's, mostly for Si, Ge and GaN, and no gate oxide or silicon nitride was checked.", "levels": "Passed in HSE06 and DD-r²SCAN, and missed in the other two. 55 of 57 were found, and missed by 0.13 eV on average (10% of the gap), and by up to 0.67. DD-r²SCAN's missed by 0.13, HISS's by 0.18 and r²SCAN's by 0.28. Differences within a host missed by 0.14 eV, which is 90% of their mean size, though those over 0.2 eV had the right sign in 93% of pairs. The only three in oxides (Ga₂O₃ and ZnO) were all about 0.4 eV too shallow (34 to 71% of their depth). HSE06's gaps of GaN and AlN are 8% too narrow, and the other hybrids' 5 to 16% too wide. Oxides' gaps may be further off.", "relaxation_energies": "Missed. 20 were too large by 0.17 eV on average (53% of the measured mean), as an offset and not a factor, and the other hybrids' were larger still. In GaN about 0.07 eV of that comes from how the measured ones are defined. Changes within a host were good to 28%, and those over 0.1 eV had the right sign in 96% of pairs. Ten phonon energies were 37% too low, largely as they leave out the ions beyond the cell.", "light": "Missed. All 16 energies were too low, by 0.45 eV on average (17%; DD-r²SCAN's missed by 12% and HISS's by 11%) and by up to 1.3 in ZnO, though changes over 0.2 eV within a host all had the right sign. Ten widths in GaN were within 11% on average, but their order was unreliable.", "cross_sections": "Missed badly. 30 of 44 got a value. The 16 that release under three times their relaxation energy were off by a median factor of 10, and by up to 10⁵. The other 14 were off by a median factor of about 6,000, and by up to 10¹⁰ or more, nearly all too low, as were all 7 at attractive centres.", "barriers": "Missed. The cross-sections' own had a value for only 11, which missed by 0.02 eV on average, or as much as their size. Of the 16 classical barriers on the curves, 8 were under 0.1 eV, and the rest were 0.12 to 2.3 eV. So a high barrier or a small cross-section here doesn't show that the real capture is slow."}, "known_error": "A random sample, of 69 levels of 25 defects, was repeated in HSE06 in a cell about twice as large, at one k-point. In gaps over 2 eV the levels moved by 0.3% of the gap on average, the relaxation energies by 1.5% of their mean and the barriers by 5% of theirs. In narrower gaps those were 1.3%, 7% and 27%, the last mostly in a few cases. Cross-sections typically moved under twofold, but at worst by over 10⁵ (in Ge). By the later, fuller set of those repeats, about one in nine distances between the minima, and one in seven Huang–Rhys factors, moved by 10% or more. Searching 26 crossings in all coordinates changed their barriers by about 20% of their mean, and lowered 5 by over 0.1 eV. In a small cell, VASP's HSE06 repeated 172 sums of the two relaxation energies to 0.3% of their mean in the wider gaps, and to 0.5% in the narrower. In one more it ended in another electronic state, and was 55% higher. A barrier that rests on an extended curve is rough. Searching 61 defects again, with three times the random moves, found a lower state at 7 of their 183 stable charges (4%).", "definitions": "Q is the mass-weighted distance along the straight line from the higher charge's minimum (x = 0) to the lower's (x = 1). A charge's relaxation energy is its energy at the other's structure above its own minimum. Its phonon energy is from the cell's curvature along Q about that minimum, and its Huang–Rhys factor counts the phonons in its relaxation. A barrier on the curves is the least classical energy at which the two states meet, with the carrier at its band's edge. Tunnelling or a crossing off the line can make a real activation energy far lower, and a repulsive centre's field adds to it. Marcus's is (released − λ)²/4λ, for the mean relaxation energy λ, where the two are within twofold. A capture is inverted if it releases more than the final charge's relaxation energy. Light's energies are vertical ones, between the level and that band's edge. They're given where they lie in the gap and both charges keep the carrier on the defect, and don't show that it glows. A width is at half height, for a Gaussian. It takes one vibration along the line for all those in the cell, and so is narrower than they would give wherever soft and stiff ones both take part. A cross-section is for direct capture by many phonons alone, into one final structure, and is the coefficient over √(3kT/m), with the density-of-states mass. It leaves out capture through excited or hydrogen-like states, other vibrations, Auger capture and light, so a real one can be far larger. The carrier is taken to be in its band, though many oxides trap holes by themselves. A host's atom between the sites, with an empty site beside it, has sometimes just swung aside by about 1 Å, with its bonds whole. A small v is a vacancy.", "notes_with_values_in_HSE06_unless_they_name_another_method": ["Some of these results are doubtful; see the notes after them."], "band_gap_eV": {"HSE06": 5.59, "DD-r²SCAN": 6.65, "HISS": 6.62, "r²SCAN": 4.91}, "level_above_valence_band_eV": {"HSE06": 5.42, "DD-r²SCAN": 6.1, "HISS": 6.08, "r²SCAN": 4.92}, "distance_between_the_minima_u½Å": {"HSE06": 1.69, "DD-r²SCAN": 1.73, "HISS": 1.75, "r²SCAN": 1.69}, "longest_move_of_an_atom_Å": {"HSE06": 0.14, "DD-r²SCAN": 0.14, "HISS": 0.15, "r²SCAN": 0.14}, "part_of_each_relaxation_energy_from_ions_beyond_the_cell_eV": 0.2, "states": [{"charge": -1, "net_spin_μB": 1, "structure_in_HSE06": "One Zn lies on a 4-fold site of Al, with 3 N at 2.03 to 2.09 Å. A 4-fold site of N is empty, 1.72 Å from the Zn.", "relaxation_energy_eV": {"HSE06": 0.79, "DD-r²SCAN": 0.84, "HISS": 0.86, "r²SCAN": 0.79}, "phonon_energy_meV": {"HSE06": 41, "DD-r²SCAN": 42, "HISS": 42, "r²SCAN": 41}, "Huang_Rhys_factor": {"HSE06": 16.0, "DD-r²SCAN": 17.0, "HISS": 18.0, "r²SCAN": 16.0}}, {"charge": -2, "net_spin_μB": 0, "structure_in_HSE06": "One Zn lies 0.31 Å from a 4-fold site of Al, with 3 N at 2.06 to 2.19 Å and 1 Al at 2.65 Å. A 4-fold site of N is empty, 1.63 Å from the Zn.", "relaxation_energy_eV": {"HSE06": 0.75, "DD-r²SCAN": 0.8, "HISS": 0.83, "r²SCAN": 0.74}, "phonon_energy_meV": {"HSE06": 42, "DD-r²SCAN": 43, "HISS": 43, "r²SCAN": 42}, "Huang_Rhys_factor": {"HSE06": 15.0, "DD-r²SCAN": 16.0, "HISS": 16.0, "r²SCAN": 15.0}}], "electron_capture": {"reaction": "Zn_Al–v_N(-1) + e⁻ → Zn_Al–v_N(-2)", "centre": "repulsive", "energy_released_eV": {"HSE06": 0.17, "DD-r²SCAN": 0.54, "HISS": 0.54, "r²SCAN": -0.01}, "barrier_on_the_curves_eV": {"DD-r²SCAN": 0.02, "HISS": 0.03}, "Marcus's_barrier_eV": {"HSE06": 0.12, "DD-r²SCAN": 0.02, "HISS": 0.03, "r²SCAN": 0.2}, "absorbed_light_that_frees_the_carrier_eV": {"HSE06": 0.96, "DD-r²SCAN": 1.39, "HISS": 1.4, "r²SCAN": 0.78}, "direct_multiphonon_cross_section_at_300_K_cm²": {"HSE06": 9.7e-20, "DD-r²SCAN": 3.9e-18, "HISS": 3.3e-18, "r²SCAN": 3.1e-21}, "its_range_among_the_hybrids_in_decades": 1.6, "in_HSE06": {"coupling_eV_per_u½Å": 0.017, "coupling_taken_at": "Zn_Al–v_N(-2)", "Sommerfeld_factor_at_300_K": 0.0077, "coefficient_at_300_K_cm³_per_s": 2.1e-12, "cross_section_cm²": {"150 K": 6.4e-21, "450 K": 3.9e-19}, "its_activation_energy_near_300_K_eV": 0.1}}, "hole_capture": {"reaction": "Zn_Al–v_N(-2) + h⁺ → Zn_Al–v_N(-1)", "centre": "attractive", "energy_released_eV": {"HSE06": 5.42, "DD-r²SCAN": 6.1, "HISS": 6.08, "r²SCAN": 4.92}, "barrier_on_the_curves_eV": {"HSE06": "over 2.5", "DD-r²SCAN": "over 2.5", "HISS": "over 2.5", "r²SCAN": "over 2.5"}, "Marcus's_barrier_eV": {"HSE06": "over 2.5", "DD-r²SCAN": "over 2.5", "HISS": "over 2.5", "r²SCAN": "over 2.5"}, "emitted_light_eV": {"HSE06": 4.63, "DD-r²SCAN": 5.26, "HISS": 5.21, "r²SCAN": 4.13}, "its_width_at_0_K_eV": {"HSE06": 0.51, "DD-r²SCAN": 0.53, "HISS": 0.53, "r²SCAN": 0.51}, "doubts_on_the_cross_section": "In HSE06 the capture releases over three times its relaxation energy, where one vibration gives far too little, and other routes usually take over. An attractive centre often captures much faster through its hydrogen-like states.", "direct_multiphonon_cross_section_at_300_K_cm²": {"HSE06": "under 1e-24", "DD-r²SCAN": "under 1e-24", "HISS": "under 1e-24", "r²SCAN": "under 1e-24"}, "in_HSE06": {"coupling_eV_per_u½Å": 0.019, "coupling_taken_at": "Zn_Al–v_N(-1)", "Sommerfeld_factor_at_300_K": 32.0}}, "agreement_between_methods": {"the_level_lies": {"in the gap's upper half": "HSE06, DD-r²SCAN and HISS", "outside the gap": "r²SCAN"}, "the_lower_barrier_on_the_curves_is": {"the electron's": "HSE06, DD-r²SCAN, HISS and r²SCAN"}, "the_electron's_capture_is": {"not inverted": "HSE06, DD-r²SCAN, HISS and r²SCAN"}, "the_hole's_capture_is": {"inverted": "HSE06, DD-r²SCAN, HISS and r²SCAN"}, "range_of_λ_among_the_hybrids_as_percent_of_its_mean": 9}, "atoms_in_HSE06": {"orbital_that_takes_the_carrier": "By Löwdin's projections at x = 0.5 and one k-point, which can make like atoms differ, it has 23% on Al3 (mostly p), 15% on Al2 (mostly p), 14% on Al1 (mostly p) and 6% on Zn1 (mostly s), and 4% on the half of the atoms that is furthest from the defect.", "bonds_and_near_distances_that_change_most_Å_from_-1_to_-2": ["Al3–Zn1 2.859 → 2.655", "Al2–Al1 2.874 → 2.694", "N3–Zn1 2.089 → 2.186", "N4–Al1 1.945 → 2.018", "N5–Al2 1.944 → 2.013", "Al1–Zn1 2.953 → 2.891", "N6–Al3 1.906 → 1.947", "Al3–N7 1.903 → 1.940", "N2–Zn1 2.035 → 2.068"], "shortest_distances_between_a_vacancy's_neighbours_Å": ["Al–Zn 2.86 → 2.65 (3.07 in the perfect crystal)", "Al–Al 2.87 → 2.69 (3.11 in the perfect crystal)", "Al–Zn 2.95 → 2.89 (3.11 in the perfect crystal)", "Al–Zn 2.96 → 2.92 (3.11 in the perfect crystal)", "Al–Al 3.10 → 3.10 (3.07 in the perfect crystal)", "Al–Al 3.11 → 3.12 (3.07 in the perfect crystal)"], "columns": "atom | place at x = 0, in Å from the defect's middle | move to x = 1, in Å | moments at x = 0 and 1, in μB", "nearest_atoms": ["Zn1 | 0.72 0.41 0.24 | -0.06 -0.03 -0.12 | 0.08 0.00", "Al1 | -2.23 0.37 0.40 | 0.02 -0.10 0.05 | 0.15 0.00", "Al2 | -0.80 -2.13 0.40 | -0.07 0.06 0.06 | 0.15 0.00", "Al3 | -0.64 -0.37 -2.16 | 0.06 0.04 0.04 | 0.15 0.00", "N1 | 2.47 -0.47 -0.28 | 0.03 0.00 0.00 | 0.02 0.00", "N2 | 0.83 2.38 -0.28 | 0.02 0.03 0.00 | 0.02 0.00", "N3 | 0.80 0.46 2.33 | -0.01 -0.01 -0.03 | 0.00 0.00", "N4 | -2.25 2.21 -0.22 | 0.01 -0.03 0.02 | 0.00 0.00", "N5 | 0.79 -3.06 -0.22 | -0.02 0.02 0.02 | 0.00 0.00", "N6 | -0.72 -2.18 -2.73 | 0.00 0.01 -0.01 | 0.01 0.00", "N7 | -2.25 0.47 -2.73 | 0.01 -0.01 -0.01 | 0.01 0.00"]}, "curves_in_HSE06": {"columns": "x | Q in u½Å | the cell's energy in eV above its own minimum, of Zn_Al–v_N(-1) | of Zn_Al–v_N(-2). Brackets mark a point that the curve leaves out, as one charge's electrons are changing their state there or before it, and a dash one that wasn't obtained.", "points": ["-2.81 | -4.76 | 3.115 | –", "-1.70 | -2.88 | 1.190 | –", "-1.04 | -1.77 | 0.575 | (1.774)", "-0.49 | -0.83 | 0.135 | 1.120", "0.00 | 0.00 | 0.000 | 0.547", "0.25 | 0.42 | 0.036 | 0.317", "0.50 | 0.85 | 0.145 | 0.145", "0.75 | 1.27 | 0.330 | 0.037", "1.00 | 1.69 | 0.591 | 0.000", "1.49 | 2.52 | 1.331 | 0.150", "1.97 | 3.34 | 2.368 | 0.613", "2.45 | 4.15 | 3.717 | 1.414", "2.93 | 4.97 | 5.442 | 2.617"]}, "host_crystal": {"primitive_cell_Å": ["3.1071 0.0000 0.0000", "-1.5536 2.6908 0.0000", "0.0000 0.0000 4.9789"], "supercell_matrix": [[-4, 0, 0], [1, -2, 2], [2, 5, 0]], "nearest_image_Å": 12.4, "means_over_directions_in_r²SCAN": {"optical_permittivity": 4.24, "static_permittivity": 8.23, "mean_longitudinal_optical_phonon_meV": 113}, "masses_of_one_band_and_valley_in_HSE06": {"electron": {"density_of_states": 0.3, "harmonic_mean": 0.3}, "hole": {"density_of_states": 1.6, "harmonic_mean": 0.64}}}, "notes_on_the_results": {"notes_with_values_in_HSE06_unless_they_name_another_method": ["At the other charge's structure Zn_Al–v_N(-2) has a lower electronic state than the one whose values are given: by 0.10 eV in DD-r²SCAN (net spin 0 μB) and 0.08 eV in r²SCAN (net spin 0 μB).", "In r²SCAN the level lies outside the gap, so one of the two charges would give up its carrier to a band."]}, "run_times": ["HSE06 relaxation and search for lower electronic states in our DFT code, 3 runs (159 atoms): 18 to 27 s each on one H100.", "HSE06 in our DFT code: both charges' relaxations, the points of both curves, and the searches for lower electronic states (159 atoms): 119 s on one H100.", "HSE06 relaxation of the perfect supercell, and band edges in the primitive cell, in our DFT code (160 atoms): 16 s on one H200.", "HSE06 electron–phonon couplings with the band edges in our DFT code (159 atoms): 83 s on one H100.", "DD-r²SCAN in our DFT code: both charges' relaxations, the points of both curves, and the searches for lower electronic states (159 atoms): 206 s on one H100.", "DD-r²SCAN relaxation of the perfect supercell, and band edges in the primitive cell, in our DFT code (160 atoms): 17 s on one H200.", "HISS in our DFT code: both charges' relaxations, the points of both curves, and the searches for lower electronic states (159 atoms): 233 s on one H100.", "HISS relaxation of the perfect supercell, and band edges in the primitive cell, in our DFT code (160 atoms): 34 s on one H200.", "r²SCAN in our DFT code: both charges' relaxations, the points of both curves, and the searches for lower electronic states (159 atoms): 604 s on 32 vCPUs (AMD EPYC 9755).", "r²SCAN relaxation of the perfect supercell, and band edges in the primitive cell, in our DFT code (160 atoms): 12 s on one H200."]}